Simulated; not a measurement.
{"formula": "DyFeO3", "space_group": "Pnma", "property": "relaxed structure and ground state", "method": {"name": "HSEsol", "program": "our DFT code", "in_general": "The crystal is relaxed with density functional theory in our DFT code, a plane-wave PAW code, using HSEsol, a hybrid of PBEsol with a quarter of exact exchange at short range, with spin. DFT starts from a learned potential's guess (PET-MAD or PET-OMat) where that lies near the starting structure, and from the starting structure too where the guess goes far. A few collinear magnetic orders are tried wherever a moment survives, and the relaxation keeps the starting symmetry unless such an order lowers it. All this is at 0 K, for perfectly ordered crystals, without zero-point energy, spin–orbit coupling, a Hubbard U or long-range dispersion forces. Here r²SCAN relaxes each crystal first and searches its magnetic orders. HSEsol then relaxes it again on a coarser k-mesh, and its energy is corrected to the usual mesh by the change that r²SCAN shows between the two. In HSE06, where we tested it, that leaves an error of about 2 meV per atom in an insulator, and up to 20 in a metal. Where both functionals give a crystal no moments and a gap of over 0.15 eV, and r²SCAN shows that the coarser mesh displaces its structure, that is corrected in the same way.", "caveats": ["Holding 4f in the core can leave false steps in formation energy against La and Lu, which keep it in the valence. We haven't measured them in HSEsol. A frozen 4f shell overstates the lanthanides' contraction. In our r²SCAN tests against measured cells, insulators' volumes were typically 2% too large with Pr or Nd and 1 to 2% too small with Dy to Tm, against 0.5% too large with Y, La or Lu.", "HSEsol keeps HSE06's screening length, which HSE06's authors chose partly by its agreement with 13 solids' measured band gaps, and this crystal may have been among them.", "Our PAW files hold the 4f electrons of Dy in the core, as those of a trivalent ion, so its 4f moments and levels are left out unless a method treats that shell by name."]}, "notes": ["Dy is calculated as trivalent, with its 4f electrons held in the core, so their moment and levels are left out. Its PAW file is pslibrary's, regenerated by Quantum ESPRESSO 7.5's atomic code with an added f projector that was set by agreement with VASP.", "Holding 4f in the core can leave false steps in formation energy against La and Lu, which keep it in the valence. We haven't measured them in HSEsol. A frozen 4f shell overstates the lanthanides' contraction. In our r²SCAN tests against measured cells, insulators' volumes were typically 2% too large with Pr or Nd and 1 to 2% too small with Dy to Tm, against 0.5% too large with Y, La or Lu."], "structure": {"cell": {"a": 5.544, "b": 7.531, "c": 5.222}, "sites": [["Dy", "4c", 0.0698, 0.25, 0.4804], ["Fe", "4a", 0, 0, 0], ["O", "4c", 0.4609, 0.25, 0.6115], ["O", "8d", 0.1958, 0.5573, 0.6933]], "relaxed_in": "HSEsol", "starting_structure": "a measured one from the Crystallography Open Database", "before_relaxation": {"space_group": "Pnma", "cell": {"a": 5.596, "b": 7.629, "c": 5.301}, "sites": [["Dy", "4c", 0.0666, 0.25, 0.4828], ["Fe", "4a", 0, 0, 0], ["O", "4c", 0.4626, 0.25, 0.6081], ["O", "8d", 0.1967, 0.5557, 0.6925]]}}, "values": {"volume_Å3_per_atom": 10.9, "density_g_per_cm3": 8.11, "formation_energy_eV_per_atom": -2.858, "band_gap_eV": 3.52, "least_direct_gap_eV": 3.52, "magnetic_order_without_4f_moments": "antiferromagnetic", "net_spin_moment_without_4f_moments_μB_per_formula_unit": 0.0, "largest_atomic_spin_moment_without_4f_moments_μB": 3.95}, "measured": ["Measured at 293 K: a = 5.596 Å, b = 7.629 Å and c = 5.301 Å (Streltsov and Ishizawa, Acta Crystallographica B, 1999; COD 2003125). The relaxed volume is 3.7% smaller. In the measured cell, the relaxed fractional coordinates put every atom within 0.03 Å of its measured place."], "notes_on_the_results": {"notes": ["Relaxed DyFeO₃: space group Pnma, 20 atoms in the primitive cell, 10.90 Å³ per atom, 8.11 g/cm³", "Neighbours: Dy has 8 O at 2.21 to 2.66 Å [1 more O at 3.15 Å]. Fe has 6 O (4 at 1.98 and 2 at 2.01 Å) [FeO₆ octahedron]. O1 has 2 Fe at 1.98 Å (143° apart) and 2 Dy at 2.21 and 2.27 Å. O2 has 2 Fe at 1.98 and 2.01 Å (145° apart) and 3 Dy (1 at 2.26, 1 at 2.46 and 1 at 2.66 Å). The shortest Dy–Fe distance is 3.04 Å, Dy–Dy 3.67 Å and Fe–Fe 3.77 Å.", "Formation energy: −2.858 eV per atom, from hcp Dy (space group P6_3/mmc, with weak antiferromagnetic 5d moments in HSEsol), ferromagnetic bcc Fe (space group Im-3m) and O₂ molecules.", "Magnetism: antiferromagnetic, with no net moment. Spins are opposed in all of the Fe–Fe pairs at 3.77 Å and in all at 3.81 Å. The spins form alternating (110) layers, 2.2 Å apart. The pairs that O bridges at over 140° are Fe–O–Fe at 3.77 Å (143°) and 3.81 Å (145°), all opposed. The moments within atomic spheres, whose radii are about 0.4 of each atom's shortest bond and so grow with it, are Fe ±3.95 μB. Dy's 4f moment is left out, since its 4f electrons are held in the core. r²SCAN searched the magnetic orders from 18 collinear starts, and its best with opposed spins was then relaxed in HSEsol, as were parallel spins. In HSEsol it lies 204 meV per Fe below them. In r²SCAN itself, the best order with opposed spins lies 281 meV per Fe below parallel spins.", "r²SCAN had relaxed the crystal to 11.17 Å³ per atom.", "Band gap (HSEsol): 3.52 eV, direct, at the zone-boundary point k = (0, 0.5, 0.5). On this structure r²SCAN's gap is 1.60 eV, and direct. Here k is in the reciprocal axes of the conventional cell."]}, "run_times": {"this_calculation": ["Our DFT code, r²SCAN single point, 7 runs (20 atoms): from 12 s (72 k-points, light settings) to 25 s (54 k-points, spin-polarised) on 4 vCPUs (Intel Xeon), summing to 2.2 min.", "Our DFT code, r²SCAN single point, 22 runs (spin-polarised): from 7 s (20 atoms, 72 k-points, light settings) to 46 s (40 atoms, 32 k-points, light settings) on 16 vCPUs, summing to 7.8 min.", "Our DFT code, r²SCAN relaxation, 2 runs (20 atoms, spin-polarised): 12 s (54 k-points, 6 steps) and 17 s (90 k-points, 5 steps) on 16 vCPUs (Intel Xeon).", "Our DFT code, HSEsol single point, 4 runs (20 atoms, 24 k-points, spin-polarised): 1.8 to 3.0 min each on 16 vCPUs, summing to 9.2 min.", "Our DFT code, PBEsol+U single point, 2 runs (20 atoms, 18 k-points, spin-polarised): 17 to 18 s each on 4 vCPUs (Intel Xeon).", "Our DFT code, HSEsol relaxation, 2 runs (20 atoms, 24 k-points, spin-polarised): 5.0 min (6 steps) and 8.6 min (5 steps) on 16 vCPUs (AMD EPYC).", "Our DFT code, r²SCAN single point with band energies, 2 runs (20 atoms, 200 k-points, spin-polarised): 13 s (bands at 20 k-points) and 33 s (bands at 101 k-points) on 16 vCPUs.", "Our DFT code, HSEsol single point with band energies (20 atoms, 32 k-points, bands at 1 k-point, spin-polarised): 3.8 min on 16 vCPUs (Intel Xeon).", "Together these used 9.7 vCPU-hours."]}}